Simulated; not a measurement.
{"formula": "Mn5FeO12", "space_group": "C2/m", "property": "Bader charges", "method": {"name": "r²SCAN+U+rVV10 (U = 1.7 eV on Mn and 2.5 eV on Fe), with Bader's analysis of the density", "program": "our DFT code", "known_error": "In our tests on over 100 crystals, our DFT code's and VASP's mean charges of an element differed by 0.01 e in the median, and by about 0.3 e at most, in perchlorates, where our DFT code's match a calculation with all the electrons."}, "notes": ["A Bader charge is not an oxidation state: in a salt it's usually smaller, and in an alloy it also counts how the atoms share the space.", "Our own script averages the atoms' charges, and gives any maximum of the density on a bond between two like atoms of a non-metal or metalloid to those atoms.", "The remaining notes are on the crystal's structure and ground state.", "In our tests on oxides, the gap in r²SCAN with a U missed measured ones by 0.5 eV on average, and was about as often too wide as too narrow.", "r²SCAN+U+rVV10 can choose the wrong magnetic order, or give one to a crystal that really has none."], "values": {"mean_charges_e": {"Mn": 1.99, "Fe": 1.82, "O": -0.98}, "mean_basin_volumes_Å3": {"Mn": 6.8, "Fe": 6.9, "O": 12.2}}, "structure": {"cell": {"a": 4.956, "b": 8.557, "c": 8.971, "beta": 79.42}, "sites": [["Mn", "2a", 0, 0, 0], ["Mn", "4g", 0, 0.3333, 0], ["Mn", "4h", 0, 0.1666, 0.5], ["Fe", "2d", 0, 0.5, 0.5], ["O", "4i", 0.1308, 0, 0.607], ["O", "4i", 0.2973, 0, 0.1075], ["O", "8j", 0.2026, 0.1667, 0.8924], ["O", "8j", 0.1306, 0.3349, 0.6073]], "relaxed_in": "r²SCAN+U+rVV10 (U = 1.7 eV on Mn and 2.5 eV on Fe)", "starting_structure": "a calculated one from the Materials Project"}, "ground_state": {"method": "r²SCAN+U+rVV10", "program": "our DFT code", "energy_above_hull_meV_per_atom": 122, "magnetic_order": "ferromagnetic"}, "run_times": {"this_property": ["Our DFT code, r²SCAN+U+rVV10 single point with Bader charges (18 atoms, 256 k-points, spin-polarised): 53 s on 16 vCPUs (AMD EPYC)."]}}